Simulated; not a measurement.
{"material": "GaN with Lu on 33.3% of the cation sites, as a (0001) film at +1% biaxial strain", "series": ["GaN with 16 X on cation sites, in a cell of 48 formula units, as a film at +1% strain: the element X changes", "GaN with n Lu on cation sites, in a cell of 48 formula units, as a film at +1% strain: the number n changes", "GaN with 16 Lu on cation sites, in a cell of 48 formula units, as a film: the strain changes"], "method": "Plane-wave PAW DFT in our DFT code, with static nuclei, in a neutral periodic cell of 48 formula units, Ga32Lu16N48. Structures were searched with the learned potential PET-MAD, which also proposed the steps, and relaxed on r²SCAN+rVV10's forces at the k-point (¼, ¼, ¼). Values in r²SCAN, PBEsol and LDA are each relaxed again in that functional, on its own lattice, and HSE06's are single points on the r²SCAN+rVV10 structures. Energies, gaps and charges are taken on four k-points that include Γ, after a search for lower electronic states, which also tries spin in the main method, and in the others if the gap is narrow. A gap is between the last filled and the first empty level there, a defect's included. The smooth cutoff is centred at 570 eV, or 510 eV in HSE06. The film is a bulk cell with no surfaces, whose plane is held at this strain from the same composition's stress-free wurtzite phase (positive is tensile). Its height is free. The cations are in one fixed quasi-random arrangement. Coordinations are Hoppe's effective ones, with their weighted bond lengths. The layered structure is the wurtzite's own cell, relaxed with each column's mean buckling held at zero, so it needn't be a minimum. Two cells' levels are lined up by the mean electrostatic potential at their N atoms. There is no vibrational, surface or interface energy.", "known_errors": ["The checks against measurements give mean differences, for r²SCAN+rVV10 unless another method is named. Our marks were set beforehand. A value's is in brackets, and changes between compositions or stresses have to be within 50% of their size, with 80% going the right way.", "The lattice constant a, against AlScN and GaScN films: 0.8% off on 13 values (mark 1%); the changes are 31% off; 9 of 9 go the right way. This met our marks.", "The ratio c/a, against AlScN, AlBN, GaScN and ZnMgO films: 0.9% off on 20 values (mark 1.5%); the changes are 33% off; 12 of 12 go the right way. This met our marks.", "The HSE06 gap, against AlScN, AlBN, AlYN and ZnMgO films: 12% off on 13 values (mark 10%); the changes are 39% off; 7 of 8 go the right way. This missed our marks.", "The dopant's share past which rock salt is lower than wurtzite, against where it first appears in films: 33% off on 4 values (mark 25%). This missed our marks. It's 49% against 35 to 40% in AlScN, 37% against 58% in ZnMgO, and 19% against 30% in AlCrN.", "Other dopants weren't checked, nor the effects of vacancies or strain.", "VASP's r²SCAN+rVV10 differs by 1% on 7 energies (of 339 meV per formula unit on average).", "In undoped crystals, on 33 energies (of 350 meV per formula unit on average), the differences from the RPA are 3% for r²SCAN+rVV10, 5% for r²SCAN, 9% for PBEsol, 6% for LDA and 4% for HSE06.", "A doped cell's stress-free phases are searched twice, the second time harder. So a lower form may remain.", "Another quasi-random arrangement of the dopants changed 36 energies between phases by 5% on average, and 27 meV per formula unit at most."], "energy_over_the_wurtzite_phase_meV_per_formula_unit": {"layered hexagonal (held flat)": {"r²SCAN+rVV10": 293.8, "r²SCAN": 297.2, "PBEsol": 275.8, "LDA": 286.5, "HSE06": 312.9, "methods_agree_on_the_sign": "yes"}}, "lowest_of_these": {"r²SCAN+rVV10": "wurtzite", "r²SCAN": "wurtzite", "PBEsol": "wurtzite", "LDA": "wurtzite", "HSE06": "wurtzite"}, "changes": {"from": "GaN with Lu on 33.3% of the cation sites, as a (0001) film at 0% biaxial strain", "the layered hexagonal (held flat) phase's energy over the wurtzite phase's, in meV per formula unit": {"r²SCAN+rVV10": -48.7, "r²SCAN": -45.1, "PBEsol": -47.9, "LDA": -51.7, "HSE06": -45.9, "methods_agree_on_the_sign": "yes"}, "the wurtzite phase's gap, in eV": {"r²SCAN+rVV10": -0.15, "r²SCAN": -0.14, "PBEsol": -0.14, "LDA": -0.15, "HSE06": -0.15, "methods_agree_on_the_sign": "yes"}, "the wurtzite phase's last filled and first empty levels, in eV": {"HSE06": [0.1, -0.05]}}, "phases": {"wurtzite": {"search": "PET-MAD relaxed 17 starts, of which 17 kept this phase, and r²SCAN+rVV10 refined 1.", "r²SCAN+rVV10": {"a_A": 3.391, "c_A": 5.205, "c_over_a": 1.535, "mean_u": 0.3924, "least_and_most_buckling_of_a_column_A": [0.36, 0.67], "volume_per_cation_site_A3": 25.92, "by_element": {"Ga": {"coordination": 4.0, "bond_A": 1.976, "bader_charge_e": 1.62}, "Lu": {"coordination": 4.0, "bond_A": 2.178, "bader_charge_e": 1.95}, "N": {"coordination": 3.7, "bond_A": 2.02, "bader_charge_e": -1.73}}, "mean_stress_in_the_plane_GPa": 2.6}, "r²SCAN": {"a_A": 3.399, "c_A": 5.224}, "PBEsol": {"a_A": 3.393, "c_A": 5.208}, "LDA": {"a_A": 3.36, "c_A": 5.157}, "gap_eV": {"r²SCAN+rVV10": 2.27, "r²SCAN": 2.28, "PBEsol": 1.85, "LDA": 2.05, "HSE06": 3.07}}, "layered hexagonal (held flat)": {"r²SCAN+rVV10": {"a_A": 3.391, "c_A": 4.916, "c_over_a": 1.45, "mean_u": 0.5, "least_and_most_buckling_of_a_column_A": [0.0, 0.0], "volume_per_cation_site_A3": 24.48, "by_element": {"Ga": {"coordination": 3.2, "bond_A": 1.902, "bader_charge_e": 1.65}, "Lu": {"coordination": 4.3, "bond_A": 2.162, "bader_charge_e": 1.94}, "N": {"coordination": 3.1, "bond_A": 1.956, "bader_charge_e": -1.75}}, "mean_stress_in_the_plane_GPa": -12.6}, "r²SCAN": {"a_A": 3.399, "c_A": 4.967}, "PBEsol": {"a_A": 3.393, "c_A": 4.905}, "LDA": {"a_A": 3.36, "c_A": 4.846}, "gap_eV": {"r²SCAN+rVV10": 1.78, "r²SCAN": 1.77, "PBEsol": 1.36, "LDA": 1.59, "HSE06": 2.58}, "last_filled_and_first_empty_levels'_shifts_from_the_wurtzite_phase_eV": {"HSE06": [0.72, 0.23]}}}, "r²SCAN+rVV10_structure_of_the_wurtzite_phase": {"cell_A": [[10.174, 0.0, 0.0], [0.0, 11.748, 0.0], [0.0, 0.0, 10.409]], "fractional_positions": {"Ga": "0.9987 0.0128 0.9989; 0.1675 0.2420 0.0000; 0.9974 0.1588 0.2513; 0.9921 0.0085 0.5039; 0.1493 0.2558 0.5025; 0.9935 0.1713 0.7521; 0.1637 0.4130 0.7540; 0.9908 0.6706 0.2591; 0.1530 0.9249 0.2581; 0.9894 0.4945 0.5115; 0.9947 0.6705 0.7449; 0.1590 0.9219 0.7505; 0.3328 0.1693 0.2645; 0.5085 0.4060 0.2617; 0.5139 0.2476 0.5014; 0.3402 0.4951 0.0099; 0.5026 0.7466 0.9980; 0.5151 0.9194 0.2592; 0.5149 0.7499 0.5064; 0.5049 0.9109 0.7460; 0.8322 0.2459 0.9989; 0.6719 0.1594 0.2598; 0.6759 0.9966 0.5054; 0.8324 0.2485 0.5053; 0.6759 0.1638 0.7472; 0.8304 0.4130 0.7515; 0.6570 0.4977 0.9989; 0.8386 0.9206 0.2587; 0.6799 0.5018 0.5069; 0.8292 0.7507 0.5078; 0.6742 0.6688 0.7509; 0.8409 0.9236 0.7464", "Lu": "0.1584 0.4085 0.2351; 0.9952 0.4957 0.9772; 0.1556 0.7581 0.0047; 0.1552 0.7540 0.4911; 0.3329 0.9986 0.0108; 0.5018 0.2547 0.0046; 0.3382 0.9989 0.4785; 0.3277 0.1632 0.7325; 0.5077 0.4177 0.7374; 0.3404 0.6725 0.2394; 0.3312 0.4933 0.4844; 0.3336 0.6687 0.7524; 0.6698 0.0004 0.9944; 0.8304 0.4107 0.2476; 0.8299 0.7573 0.9897; 0.6717 0.6681 0.2487", "N": "0.9964 0.0020 0.1901; 0.1655 0.2260 0.1897; 0.9925 0.1682 0.4410; 0.1403 0.4125 0.4421; 0.9995 0.0094 0.6910; 0.1440 0.2577 0.6898; 0.9991 0.1746 0.9412; 0.1832 0.4061 0.9523; 0.9926 0.5181 0.1838; 0.1523 0.7603 0.2191; 0.9772 0.6543 0.4488; 0.1444 0.9317 0.4415; 0.9976 0.4993 0.7072; 0.1524 0.7588 0.7033; 0.9959 0.6686 0.9283; 0.1525 0.9326 0.9385; 0.3378 0.0006 0.2292; 0.5034 0.2417 0.2153; 0.3301 0.1882 0.4569; 0.5240 0.4101 0.4537; 0.3337 0.9803 0.6919; 0.5178 0.2387 0.6891; 0.3269 0.1691 0.9405; 0.4962 0.4282 0.9431; 0.3481 0.4859 0.2088; 0.5095 0.7702 0.1836; 0.3488 0.6770 0.4517; 0.5265 0.9076 0.4449; 0.3173 0.4926 0.6911; 0.5191 0.7513 0.6925; 0.3361 0.6601 0.9707; 0.4989 0.9010 0.9322; 0.6733 0.0009 0.2047; 0.8339 0.2317 0.1880; 0.6731 0.1609 0.4480; 0.8324 0.4114 0.4568; 0.6717 0.9990 0.6960; 0.8332 0.2501 0.6929; 0.6767 0.1728 0.9331; 0.8110 0.4062 0.9421; 0.6521 0.4909 0.1869; 0.8458 0.7639 0.1975; 0.6722 0.6642 0.4555; 0.8371 0.9166 0.4491; 0.6878 0.5110 0.6926; 0.8342 0.7569 0.6985; 0.6550 0.6574 0.9418; 0.8505 0.9315 0.9310"}}, "run_times": ["one phase's search with PET-MAD, and its r²SCAN+rVV10 relaxations in our DFT code (96 atoms): 214 s on 4 vCPUs (AMD EPYC).", "one phase's search with PET-MAD, and its r²SCAN+rVV10 relaxations in our DFT code (96 atoms): 116 s on 8 vCPUs (AMD EPYC).", "one phase's r²SCAN+rVV10 relaxations in our DFT code as a clamped film, with starts and steps from PET-MAD (96 atoms): 130 s on 8 vCPUs (Intel Xeon).", "one route's r²SCAN+rVV10 relaxations and elastic bands in our DFT code, with starts and steps from PET-MAD (96 atoms): 1,034 s on 8 vCPUs (Intel Xeon 6975P-C).", "r²SCAN+rVV10 single points in our DFT code, with a search for lower electronic states and Bader charges (96 atoms): 564 s on 8 vCPUs (AMD EPYC 9755).", "the phases, bands and saddle relaxed again in r²SCAN, in our DFT code, with steps from PET-MAD (96 atoms): 1,232 s on 8 vCPUs (AMD EPYC 9755).", "r²SCAN single points in our DFT code, with a search for lower electronic states (96 atoms): 126 s on 8 vCPUs (AMD EPYC 9755).", "the phases, bands and saddle relaxed again in PBEsol, in our DFT code, with steps from PET-MAD (96 atoms): 698 s on 8 vCPUs (AMD EPYC 9755).", "PBEsol single points in our DFT code, with a search for lower electronic states (96 atoms): 155 s on 8 vCPUs (AMD EPYC 9755).", "the phases, bands and saddle relaxed again in LDA, in our DFT code, with steps from PET-MAD (96 atoms): 766 s on 8 vCPUs (AMD EPYC 9755).", "LDA single points in our DFT code, with a search for lower electronic states (96 atoms): 104 s on 8 vCPUs (AMD EPYC 9755).", "HSE06 single points in our DFT code, with a search for lower electronic states (96 atoms): 39 s on one H100."]}